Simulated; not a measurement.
{"material": "amorphous Ca₂Ga₂O₅ on 4H-SiC", "family": "amorphous insulators on GaN and silicon carbide", "design": {"channel": "4H-SiC", "host": "Ca", "guest": "Ga", "share": 0.5, "nitrogen": 0}, "what": "one periodic stack of amorphous Ca₂Ga₂O₅ and 4H-SiC(0001), with two interfaces", "formula": "Ca24Ga24C120H24O72Si120", "method": "Quenched from the melt with the learned potential PET-MAD, and partly relaxed in r²SCAN with the channel's inner planes held. The barriers use this stack's line-up, HSE06 edges for the channel, and dielectric-dependent PBE0 edges for the vibrating glass. The channel is two mirrored halves, whose backs are capped with hydrogen and face each other across a gap.", "check_against_measurements": {"summary": "Barriers for holes were compared with 18 photoemission values from three groups, mostly of simple oxides on GaN. A change of insulator within one group's values was 0.63 eV off, against 1.03 eV for predicting no change, but among the metal oxides alone it was hardly better than predicting no change. Barriers for electrons failed the same check (1.6 eV off, no better than no change), and oxynitrides, the interface's own dipole and the other properties are unchecked.", "properties": {"barrier for holes": {"bar": "missed, with an error in a change of 0.63 eV, where 0.5 was allowed and predicting no change gives 1.03", "least_change_taken_as_resolved": "0.65 eV"}}, "failed": {"barrier for electrons": "an error in a change of 1.63 eV, against a bar of 0.50 and 1.60 for predicting no change"}}, "known_limit": "Against 12 measured cases on GaN and SiC, ten of this method's conduction edges were within about 0.8 eV, as often high as low. MgO's was about 3 eV too low, and that of an oxide of Al and Ti 1.5 eV too high. So a change in the barrier for electrons between insulators was no better than predicting none.", "caveats": ["By our own rule, a cell is partly crystallised if its cations' strongest Bragg peak is over half a perfect crystal's. Glassy ones have 0.15 to 0.4 of it, and some lie between.", "The hybrid's gaps of these glasses can miss those of real films by about 2 eV either way. Silica's is 9.9 eV against a measured 8.9 (Afanas'ev and Stesmans, 2000), and MgO's barriers on GaN are 2.3 eV for holes and 0.1 for electrons, against a measured 1.2 and 2.8 (Supardan and colleagues, 2019)."], "quench_ps": 13.8, "partly_crystallised": false, "strongest_bragg_peak_of_the_cations": 0.17, "barriers_ev": {"electrons": -0.94, "holes": 3.124}, "r2scan_gap_at_one_k_point_ev": 1.485, "largest_force_left_ev_angstrom": 0.067, "structure_from_learned_potential": {"lattice_angstrom": [[9.228, 5.328, 0.0], [-9.228, 5.328, 0.0], [0.0, 0.0, 47.281]], "sites_fractional": [["Si", 0.9999, 0.5023, 0.5789], ["Si", 0.1704, 0.8404, 0.5799], ["Si", 0.0014, 0.0041, 0.5811], ["Si", 0.1665, 0.3323, 0.5788], ["Si", 0.3298, 0.6651, 0.5792], ["Si", 0.3345, 0.1729, 0.5801], ["Si", 0.5044, 0.5049, 0.5811], ["Si", 0.668, 0.8389, 0.579], ["Si", 0.5003, 0.0048, 0.5788], ["Si", 0.6661, 0.339, 0.5805], ["Si", 0.8381, 0.6715, 0.5808], ["Si", 0.8357, 0.1766, 0.5795], ["C", 0.1667, 0.6699, 0.5664], ["C", 0.3357, 0.007, 0.5662], ["C", 0.1672, 0.1669, 0.5661], ["C", 0.3353, 0.5015, 0.5668], ["C", 0.4985, 0.8348, 0.5663], ["C", 0.5008, 0.3378, 0.5669], ["C", 0.6695, 0.6717, 0.5671], ["C", 0.8347, 0.0059, 0.5672], ["C", 0.6666, 0.1721, 0.5665], ["C", 0.8329, 0.5025, 0.5665], ["C", 0.0018, 0.838, 0.5667], ["C", 0.0026, 0.3376, 0.5654], ["Si", 0.1665, 0.6671, 0.5264], ["Si", 0.3335, 0.0015, 0.5264], ["Si", 0.1666, 0.166, 0.5264], ["Si", 0.3339, 0.5002, 0.5266], ["Si", 0.4995, 0.8333, 0.5263], ["Si", 0.5001, 0.334, 0.5267], ["Si", 0.6671, 0.6673, 0.5268], ["Si", 0.8339, 0.001, 0.5268], ["Si", 0.6666, 0.1679, 0.5265], ["Si", 0.8329, 0.5003, 0.5266], ["Si", 0.0002, 0.8342, 0.5269], ["Si", 0.0003, 0.3339, 0.5261], ["C", 0.1667, 0.5, 0.5132], ["C", 0.3333, 0.8333, 0.5132], ["C", 0.1667, 1.0, 0.5132], ["C", 0.3333, 0.3333, 0.5132], ["C", 0.5, 0.6667, 0.5132], ["C", 0.5, 0.1667, 0.5132], ["C", 0.6667, 0.5, 0.5132], ["C", 0.8333, 0.8333, 0.5132], ["C", 0.6667, 1.0, 0.5132], ["C", 0.8333, 0.3333, 0.5132], ["C", 0.0, 0.6667, 0.5132], ["C", 0.0, 0.1667, 0.5132], ["Si", 0.1667, 0.5, 0.4731], ["Si", 0.3333, 0.8333, 0.4731], ["Si", 0.1667, 1.0, 0.4731], ["Si", 0.3333, 0.3333, 0.4731], ["Si", 0.5, 0.6667, 0.4731], ["Si", 0.5, 0.1667, 0.4731], ["Si", 0.6667, 0.5, 0.4731], ["Si", 0.8333, 0.8333, 0.4731], ["Si", 0.6667, 1.0, 0.4731], ["Si", 0.8333, 0.3333, 0.4731], ["Si", 0.0, 0.6667, 0.4731], ["Si", 0.0, 0.1667, 0.4731], ["C", 0.1667, 0.6667, 0.4598], ["C", 0.3333, 0.0, 0.4598], ["C", 0.1667, 0.1667, 0.4598], ["C", 0.3333, 0.5, 0.4598], ["C", 0.5, 0.8333, 0.4598], ["C", 0.5, 0.3333, 0.4598], ["C", 0.6667, 0.6667, 0.4598], ["C", 0.8333, 0.0, 0.4598], ["C", 0.6667, 0.1667, 0.4598], ["C", 0.8333, 0.5, 0.4598], ["C", 0.0, 0.8333, 0.4598], ["C", 0.0, 0.3333, 0.4598], ["Si", 0.1667, 0.6667, 0.4198], ["Si", 0.3333, 0.0, 0.4198], ["Si", 0.1667, 0.1667, 0.4198], ["Si", 0.3333, 0.5, 0.4198], ["Si", 0.5, 0.8333, 0.4198], ["Si", 0.5, 0.3333, 0.4198], ["Si", 0.6667, 0.6667, 0.4198], ["Si", 0.8333, 0.0, 0.4198], ["Si", 0.6667, 0.1667, 0.4198], ["Si", 0.8333, 0.5, 0.4198], ["Si", 0.0, 0.8333, 0.4198], ["Si", 0.0, 0.3333, 0.4198], ["C", 1.0, 0.5, 0.4066], ["C", 0.1667, 0.8333, 0.4066], ["C", 0.0, 0.0, 0.4066], ["C", 0.1667, 0.3333, 0.4066], ["C", 0.3333, 0.6667, 0.4066], ["C", 0.3333, 0.1667, 0.4066], ["C", 0.5, 0.5, 0.4066], ["C", 0.6667, 0.8333, 0.4066], ["C", 0.5, 1.0, 0.4066], ["C", 0.6667, 0.3333, 0.4066], ["C", 0.8333, 0.6667, 0.4066], ["C", 0.8333, 0.1667, 0.4066], ["Si", 1.0, 0.5, 0.3666], ["Si", 0.1667, 0.8333, 0.3666], ["Si", 0.0, 0.0, 0.3666], ["Si", 0.1667, 0.3333, 0.3666], ["Si", 0.3333, 0.6667, 0.3666], ["Si", 0.3333, 0.1667, 0.3666], ["Si", 0.5, 0.5, 0.3666], ["Si", 0.6667, 0.8333, 0.3666], ["Si", 0.5, 1.0, 0.3666], ["Si", 0.6667, 0.3333, 0.3666], ["Si", 0.8333, 0.6667, 0.3666], ["Si", 0.8333, 0.1667, 0.3666], ["C", 0.1667, 0.6667, 0.3533], ["C", 0.3333, 0.0, 0.3533], ["C", 0.1667, 0.1667, 0.3533], ["C", 0.3333, 0.5, 0.3533], ["C", 0.5, 0.8333, 0.3533], ["C", 0.5, 0.3333, 0.3533], ["C", 0.6667, 0.6667, 0.3533], ["C", 0.8333, 0.0, 0.3533], ["C", 0.6667, 0.1667, 0.3533], ["C", 0.8333, 0.5, 0.3533], ["C", 0.0, 0.8333, 0.3533], ["C", 0.0, 0.3333, 0.3533], ["H", 0.1667, 0.6667, 0.3306], ["H", 0.3333, 0.0, 0.3306], ["H", 0.1667, 0.1667, 0.3306], ["H", 0.3333, 0.5, 0.3306], ["H", 0.5, 0.8333, 0.3306], ["H", 0.5, 0.3333, 0.3306], ["H", 0.6667, 0.6667, 0.3306], ["H", 0.8333, 0.0, 0.3306], ["H", 0.6667, 0.1667, 0.3306], ["H", 0.8333, 0.5, 0.3306], ["H", 0.0, 0.8333, 0.3306], ["H", 0.0, 0.3333, 0.3306], ["Si", 0.9987, 0.4955, 0.9982], ["Si", 0.1667, 0.8366, 0.9991], ["Si", 0.9981, 0.0012, 0.9992], ["Si", 0.1673, 0.3333, 0.998], ["Si", 0.3302, 0.6685, 0.0011], ["Si", 0.3374, 0.1728, 0.999], ["Si", 0.5008, 0.5054, 0.9987], ["Si", 0.663, 0.836, 0.0006], ["Si", 0.4989, 0.0047, 0.003], ["Si", 0.6686, 0.3398, 0.0017], ["Si", 0.8375, 0.6668, 0.9985], ["Si", 0.8319, 0.1676, 0.9996], ["C", 0.1631, 0.6667, 0.0127], ["C", 0.3323, 0.0035, 0.0135], ["C", 0.1675, 0.1681, 0.0123], ["C", 0.3323, 0.5014, 0.0127], ["C", 0.4975, 0.8355, 0.0142], ["C", 0.5012, 0.3389, 0.0134], ["C", 0.669, 0.6703, 0.0122], ["C", 0.8312, 0.0017, 0.0129], ["C", 0.6678, 0.1704, 0.0139], ["C", 0.8364, 0.502, 0.0134], ["C", 0.0001, 0.8354, 0.013], ["C", 0.9999, 0.3311, 0.0125], ["Si", 0.1653, 0.6663, 0.0528], ["Si", 0.3324, 0.0005, 0.0533], ["Si", 0.1669, 0.167, 0.0525], ["Si", 0.3328, 0.4997, 0.0528], ["Si", 0.4994, 0.8333, 0.0538], ["Si", 0.4999, 0.3345, 0.0531], ["Si", 0.6674, 0.6671, 0.0526], ["Si", 0.8333, 0.0004, 0.053], ["Si", 0.6674, 0.1676, 0.0537], ["Si", 0.8344, 0.5009, 0.0531], ["Si", 0.9999, 0.8336, 0.0527], ["Si", 0.0002, 0.3329, 0.0527], ["C", 0.1667, 0.5, 0.0665], ["C", 0.3333, 0.8333, 0.0665], ["C", 0.1667, 1.0, 0.0665], ["C", 0.3333, 0.3333, 0.0665], ["C", 0.5, 0.6667, 0.0665], ["C", 0.5, 0.1667, 0.0665], ["C", 0.6667, 0.5, 0.0665], ["C", 0.8333, 0.8333, 0.0665], ["C", 0.6667, 1.0, 0.0665], ["C", 0.8333, 0.3333, 0.0665], ["C", 0.0, 0.6667, 0.0665], ["C", 0.0, 0.1667, 0.0665], ["Si", 0.1667, 0.5, 0.1065], ["Si", 0.3333, 0.8333, 0.1065], ["Si", 0.1667, 1.0, 0.1065], ["Si", 0.3333, 0.3333, 0.1065], ["Si", 0.5, 0.6667, 0.1065], ["Si", 0.5, 0.1667, 0.1065], ["Si", 0.6667, 0.5, 0.1065], ["Si", 0.8333, 0.8333, 0.1065], ["Si", 0.6667, 1.0, 0.1065], ["Si", 0.8333, 0.3333, 0.1065], ["Si", 0.0, 0.6667, 0.1065], ["Si", 0.0, 0.1667, 0.1065], ["C", 0.1667, 0.6667, 0.1198], ["C", 0.3333, 0.0, 0.1198], ["C", 0.1667, 0.1667, 0.1198], ["C", 0.3333, 0.5, 0.1198], ["C", 0.5, 0.8333, 0.1198], ["C", 0.5, 0.3333, 0.1198], ["C", 0.6667, 0.6667, 0.1198], ["C", 0.8333, 0.0, 0.1198], ["C", 0.6667, 0.1667, 0.1198], ["C", 0.8333, 0.5, 0.1198], ["C", 0.0, 0.8333, 0.1198], ["C", 0.0, 0.3333, 0.1198], ["Si", 0.1667, 0.6667, 0.1598], ["Si", 0.3333, 0.0, 0.1598], ["Si", 0.1667, 0.1667, 0.1598], ["Si", 0.3333, 0.5, 0.1598], ["Si", 0.5, 0.8333, 0.1598], ["Si", 0.5, 0.3333, 0.1598], ["Si", 0.6667, 0.6667, 0.1598], ["Si", 0.8333, 0.0, 0.1598], ["Si", 0.6667, 0.1667, 0.1598], ["Si", 0.8333, 0.5, 0.1598], ["Si", 0.0, 0.8333, 0.1598], ["Si", 0.0, 0.3333, 0.1598], ["C", 1.0, 0.5, 0.173], ["C", 0.1667, 0.8333, 0.173], ["C", 0.0, 0.0, 0.173], ["C", 0.1667, 0.3333, 0.173], ["C", 0.3333, 0.6667, 0.173], ["C", 0.3333, 0.1667, 0.173], ["C", 0.5, 0.5, 0.173], ["C", 0.6667, 0.8333, 0.173], ["C", 0.5, 1.0, 0.173], ["C", 0.6667, 0.3333, 0.173], ["C", 0.8333, 0.6667, 0.173], ["C", 0.8333, 0.1667, 0.173], ["Si", 1.0, 0.5, 0.213], ["Si", 0.1667, 0.8333, 0.213], ["Si", 0.0, 0.0, 0.213], ["Si", 0.1667, 0.3333, 0.213], ["Si", 0.3333, 0.6667, 0.213], ["Si", 0.3333, 0.1667, 0.213], ["Si", 0.5, 0.5, 0.213], ["Si", 0.6667, 0.8333, 0.213], ["Si", 0.5, 1.0, 0.213], ["Si", 0.6667, 0.3333, 0.213], ["Si", 0.8333, 0.6667, 0.213], ["Si", 0.8333, 0.1667, 0.213], ["C", 0.1667, 0.6667, 0.2264], ["C", 0.3333, 0.0, 0.2264], ["C", 0.1667, 0.1667, 0.2264], ["C", 0.3333, 0.5, 0.2264], ["C", 0.5, 0.8333, 0.2264], ["C", 0.5, 0.3333, 0.2264], ["C", 0.6667, 0.6667, 0.2264], ["C", 0.8333, 0.0, 0.2264], ["C", 0.6667, 0.1667, 0.2264], ["C", 0.8333, 0.5, 0.2264], ["C", 0.0, 0.8333, 0.2264], ["C", 0.0, 0.3333, 0.2264], ["H", 0.1667, 0.6667, 0.249], ["H", 0.3333, 0.0, 0.249], ["H", 0.1667, 0.1667, 0.249], ["H", 0.3333, 0.5, 0.249], ["H", 0.5, 0.8333, 0.249], ["H", 0.5, 0.3333, 0.249], ["H", 0.6667, 0.6667, 0.249], ["H", 0.8333, 0.0, 0.249], ["H", 0.6667, 0.1667, 0.249], ["H", 0.8333, 0.5, 0.249], ["H", 0.0, 0.8333, 0.249], ["H", 0.0, 0.3333, 0.249], ["O", 0.8485, 0.6757, 0.6149], ["O", 0.7366, 0.2232, 0.6642], ["O", 0.0048, 0.8268, 0.9078], ["O", 0.2687, 0.0341, 0.7407], ["O", 0.487, 0.2341, 0.672], ["O", 0.5595, 0.2744, 0.7737], ["O", 0.4285, 0.8578, 0.9156], ["O", 0.8161, 0.1663, 0.9638], ["O", 0.4175, 0.4304, 0.9002], ["Ga", 0.9337, 0.157, 0.8609], ["Ca", 0.0009, 0.2995, 0.9318], ["O", 0.0025, 0.0142, 0.6157], ["Ga", 0.4545, 0.0191, 0.8983], ["O", 0.9064, 0.6945, 0.6884], ["O", 0.3579, 0.5943, 0.7756], ["Ca", 0.3284, 0.5181, 0.9362], ["O", 0.5086, 0.0122, 0.9673], ["Ca", 0.1965, 0.4071, 0.8033], ["Ga", 0.4828, 0.3524, 0.6396], ["O", 0.172, 0.845, 0.9647], ["O", 0.2857, 0.0406, 0.8102], ["O", 0.0413, 0.5822, 0.7298], ["Ca", 0.306, 0.2033, 0.7027], ["Ga", 0.3696, 0.7892, 0.6878], ["Ca", 0.7853, 0.3575, 0.7572], ["O", 0.6485, 0.9179, 0.7705], ["O", 0.995, 0.498, 0.6135], ["O", 0.1488, 0.0443, 0.6692], ["O", 0.3034, 0.0665, 0.8948], ["Ca", 0.0305, 0.7038, 0.6439], ["O", 0.656, 0.1558, 0.7252], ["Ca", 0.6546, 0.2784, 0.8595], ["O", 0.6757, 0.6008, 0.8606], ["Ga", 0.6599, 0.178, 0.9504], ["Ca", 0.8425, 0.8292, 0.8722], ["O", 0.6694, 0.3363, 0.9668], ["O", 0.1692, 0.3352, 0.9633], ["O", 0.3579, 0.4213, 0.7206], ["Ca", 0.8377, 0.0642, 0.7971], ["O", 0.7723, 0.9745, 0.8467], ["O", 0.9426, 0.3274, 0.7921], ["O", 0.1641, 0.3208, 0.6128], ["Ca", 0.1512, 0.4556, 0.6467], ["O", 0.0122, 0.0071, 0.7856], ["O", 0.5345, 0.0327, 0.8631], ["Ga", 0.9382, 0.4214, 0.8253], ["O", 0.6635, 0.7617, 0.9042], ["O", 0.5207, 0.508, 0.6156], ["O", 0.2307, 0.7914, 0.8697], ["Ca", 0.2584, 0.8188, 0.8233], ["O", 0.482, 0.3323, 0.8332], ["Ca", 0.2532, 0.5717, 0.7334], ["O", 0.8102, 0.9134, 0.6833], ["O", 0.3382, 0.6838, 0.9661], ["Ga", 0.7211, 0.6087, 0.7042], ["O", 0.6047, 0.1968, 0.9143], ["Ga", 0.1128, 0.0398, 0.8188], ["Ga", 0.1443, 0.892, 0.8806], ["Ca", 0.7385, 0.7384, 0.6455], ["O", 0.5928, 0.5587, 0.674], ["O", 0.8675, 0.2833, 0.8543], ["O", 0.1357, 0.5497, 0.8351], ["O", 0.0609, 0.1017, 0.7252], ["Ga", 0.1427, 0.1712, 0.6384], ["Ga", 0.4895, 0.8452, 0.9499], ["Ca", 0.4742, 0.023, 0.7533], ["O", 0.6647, 0.6744, 0.733], ["O", 0.8369, 0.2012, 0.6134], ["O", 0.9972, 0.4793, 0.9641], ["O", 0.0932, 0.1952, 0.8347], ["Ca", 0.8087, 0.8135, 0.9403], ["O", 0.9869, 0.9999, 0.9649], ["Ca", 0.517, 0.355, 0.9366], ["Ga", 0.2258, 0.6157, 0.8728], ["Ga", 0.4838, 0.8272, 0.6279], ["O", 0.2823, 0.2693, 0.7798], ["O", 0.9644, 0.4836, 0.6643], ["O", 0.4129, 0.8185, 0.7253], ["Ga", 0.5293, 0.7462, 0.7899], ["O", 0.4974, 0.9955, 0.6137], ["Ca", 0.2603, 0.244, 0.8733], ["O", 0.1858, 0.8529, 0.6137], ["Ca", 0.5005, 0.4825, 0.7589], ["O", 0.0235, 0.1594, 0.8937], ["Ca", 0.1149, 0.8346, 0.7152], ["O", 0.0566, 0.9094, 0.8481], ["O", 0.6588, 0.8455, 0.6144], ["Ca", 0.1685, 0.0219, 0.9396], ["O", 0.3298, 0.6628, 0.6145], ["Ga", 0.5372, 0.6078, 0.8835], ["O", 0.6632, 0.3451, 0.6161], ["O", 0.8474, 0.6606, 0.9643], ["Ca", 0.3371, 0.0147, 0.6461], ["Ca", 0.0397, 0.6586, 0.9366], ["O", 0.6088, 0.6243, 0.7995], ["O", 0.3203, 0.3466, 0.6591], ["Ca", 0.6663, 0.8843, 0.7232], ["Ga", 0.1554, 0.1002, 0.758], ["O", 0.5295, 0.8752, 0.6646], ["Ga", 0.997, 0.0559, 0.6884], ["O", 0.4757, 0.8387, 0.817], ["O", 0.2274, 0.8228, 0.6765], ["O", 0.3008, 0.5914, 0.6831], ["Ga", 0.5632, 0.8829, 0.8521], ["O", 0.4994, 0.51, 0.9643], ["O", 0.6469, 0.8428, 0.9657], ["O", 0.3372, 0.1868, 0.6158], ["O", 0.3511, 0.1813, 0.9647], ["O", 0.7893, 0.4635, 0.8242], ["Ga", 0.9301, 0.5305, 0.6986], ["Ga", 0.642, 0.2457, 0.6932], ["Ga", 0.6467, 0.5209, 0.8255], ["Ga", 0.4164, 0.2293, 0.7993], ["O", 0.15, 0.5175, 0.9054], ["O", 0.019, 0.2026, 0.6636], ["Ga", 0.4056, 0.4981, 0.6852], ["Ca", 0.7777, 0.0538, 0.6503], ["O", 0.7343, 0.4347, 0.7118], ["Ga", 0.8262, 0.3508, 0.6349], ["O", 0.4298, 0.6825, 0.8653]]}, "structure_after_r2scan": {"lattice_angstrom": [[9.228, 5.328, 0.0], [-9.228, 5.328, 0.0], [0.0, 0.0, 47.281]], "sites_fractional": [["Si", 0.999, 0.4985, 0.5791], ["Si", 0.1675, 0.8345, 0.5799], ["Si", 0.0009, 0.0014, 0.5808], ["Si", 0.1665, 0.3291, 0.5791], ["Si", 0.3293, 0.6618, 0.5792], ["Si", 0.3331, 0.167, 0.5795], ["Si", 0.5027, 0.5005, 0.5811], ["Si", 0.668, 0.836, 0.5783], ["Si", 0.4991, 0.0003, 0.5789], ["Si", 0.6652, 0.3348, 0.5804], ["Si", 0.8371, 0.6687, 0.5809], ["Si", 0.8355, 0.1723, 0.579], ["C", 0.1657, 0.666, 0.5665], ["C", 0.3341, 0.0016, 0.5663], ["C", 0.167, 0.1644, 0.5661], ["C", 0.3346, 0.4984, 0.567], ["C", 0.498, 0.8318, 0.5663], ["C", 0.5001, 0.3339, 0.567], ["C", 0.6683, 0.668, 0.5672], ["C", 0.8345, 0.0029, 0.5668], ["C", 0.6657, 0.1684, 0.5667], ["C", 0.832, 0.4995, 0.5669], ["C", 0.0006, 0.8348, 0.5668], ["C", 0.0026, 0.3346, 0.5656], ["Si", 0.1662, 0.6663, 0.5265], ["Si", 0.3332, 0.0004, 0.5264], ["Si", 0.1665, 0.1656, 0.5264], ["Si", 0.3337, 0.4996, 0.5267], ["Si", 0.4992, 0.8328, 0.5262], ["Si", 0.5001, 0.3334, 0.5266], ["Si", 0.667, 0.6666, 0.5268], ["Si", 0.834, 0.0006, 0.5266], ["Si", 0.6663, 0.1673, 0.5265], ["Si", 0.8328, 0.4998, 0.5267], ["Si", 1.0, 0.8337, 0.5269], ["Si", 0.0006, 0.3336, 0.5262], ["C", 0.1667, 0.5, 0.5132], ["C", 0.3333, 0.8333, 0.5132], ["C", 0.1667, 1.0, 0.5132], ["C", 0.3333, 0.3333, 0.5132], ["C", 0.5, 0.6667, 0.5132], ["C", 0.5, 0.1667, 0.5132], ["C", 0.6667, 0.5, 0.5132], ["C", 0.8333, 0.8333, 0.5132], ["C", 0.6667, 1.0, 0.5132], ["C", 0.8333, 0.3333, 0.5132], ["C", 0.0, 0.6667, 0.5132], ["C", 0.0, 0.1667, 0.5132], ["Si", 0.1667, 0.5, 0.4731], ["Si", 0.3333, 0.8333, 0.4731], ["Si", 0.1667, 1.0, 0.4731], ["Si", 0.3333, 0.3333, 0.4731], ["Si", 0.5, 0.6667, 0.4731], ["Si", 0.5, 0.1667, 0.4731], ["Si", 0.6667, 0.5, 0.4731], ["Si", 0.8333, 0.8333, 0.4731], ["Si", 0.6667, 1.0, 0.4731], ["Si", 0.8333, 0.3333, 0.4731], ["Si", 0.0, 0.6667, 0.4731], ["Si", 0.0, 0.1667, 0.4731], ["C", 0.1667, 0.6667, 0.4598], ["C", 0.3333, 0.0, 0.4598], ["C", 0.1667, 0.1667, 0.4598], ["C", 0.3333, 0.5, 0.4598], ["C", 0.5, 0.8333, 0.4598], ["C", 0.5, 0.3333, 0.4598], ["C", 0.6667, 0.6667, 0.4598], ["C", 0.8333, 0.0, 0.4598], ["C", 0.6667, 0.1667, 0.4598], ["C", 0.8333, 0.5, 0.4598], ["C", 0.0, 0.8333, 0.4598], ["C", 0.0, 0.3333, 0.4598], ["Si", 0.1667, 0.6667, 0.4198], ["Si", 0.3333, 0.0, 0.4198], ["Si", 0.1667, 0.1667, 0.4198], ["Si", 0.3333, 0.5, 0.4198], ["Si", 0.5, 0.8333, 0.4198], ["Si", 0.5, 0.3333, 0.4198], ["Si", 0.6667, 0.6667, 0.4198], ["Si", 0.8333, 0.0, 0.4198], ["Si", 0.6667, 0.1667, 0.4198], ["Si", 0.8333, 0.5, 0.4198], ["Si", 0.0, 0.8333, 0.4198], ["Si", 0.0, 0.3333, 0.4198], ["C", 1.0, 0.5, 0.4066], ["C", 0.1667, 0.8333, 0.4066], ["C", 0.0, 0.0, 0.4066], ["C", 0.1667, 0.3333, 0.4066], ["C", 0.3333, 0.6667, 0.4066], ["C", 0.3333, 0.1667, 0.4066], ["C", 0.5, 0.5, 0.4066], ["C", 0.6667, 0.8333, 0.4066], ["C", 0.5, 1.0, 0.4066], ["C", 0.6667, 0.3333, 0.4066], ["C", 0.8333, 0.6667, 0.4066], ["C", 0.8333, 0.1667, 0.4066], ["Si", 1.0, 0.5, 0.3666], ["Si", 0.1667, 0.8333, 0.3666], ["Si", 0.0, 0.0, 0.3666], ["Si", 0.1667, 0.3333, 0.3666], ["Si", 0.3333, 0.6667, 0.3666], ["Si", 0.3333, 0.1667, 0.3666], ["Si", 0.5, 0.5, 0.3666], ["Si", 0.6667, 0.8333, 0.3666], ["Si", 0.5, 1.0, 0.3666], ["Si", 0.6667, 0.3333, 0.3666], ["Si", 0.8333, 0.6667, 0.3666], ["Si", 0.8333, 0.1667, 0.3666], ["C", 0.1667, 0.6667, 0.3533], ["C", 0.3333, 0.0, 0.3533], ["C", 0.1667, 0.1667, 0.3533], ["C", 0.3333, 0.5, 0.3533], ["C", 0.5, 0.8333, 0.3533], ["C", 0.5, 0.3333, 0.3533], ["C", 0.6667, 0.6667, 0.3533], ["C", 0.8333, 0.0, 0.3533], ["C", 0.6667, 0.1667, 0.3533], ["C", 0.8333, 0.5, 0.3533], ["C", 0.0, 0.8333, 0.3533], ["C", 0.0, 0.3333, 0.3533], ["H", 0.1667, 0.6667, 0.3306], ["H", 0.3333, 0.0, 0.3306], ["H", 0.1667, 0.1667, 0.3306], ["H", 0.3333, 0.5, 0.3306], ["H", 0.5, 0.8333, 0.3306], ["H", 0.5, 0.3333, 0.3306], ["H", 0.6667, 0.6667, 0.3306], ["H", 0.8333, 0.0, 0.3306], ["H", 0.6667, 0.1667, 0.3306], ["H", 0.8333, 0.5, 0.3306], ["H", 0.0, 0.8333, 0.3306], ["H", 0.0, 0.3333, 0.3306], ["Si", 0.9979, 0.4917, 0.9987], ["Si", 0.1658, 0.833, 0.9993], ["Si", 0.9979, 0.9988, 0.9989], ["Si", 0.1671, 0.3309, 0.9984], ["Si", 0.329, 0.6649, 0.0014], ["Si", 0.3352, 0.1686, 0.999], ["Si", 0.5001, 0.5026, 0.9988], ["Si", 0.6632, 0.8332, 0.0008], ["Si", 0.4978, 0.0016, 0.0029], ["Si", 0.6677, 0.3362, 0.0014], ["Si", 0.8362, 0.6644, 0.9989], ["Si", 0.8312, 0.1646, 0.9998], ["C", 0.1624, 0.6638, 0.0128], ["C", 0.3317, 0.0005, 0.0134], ["C", 0.1666, 0.1654, 0.0123], ["C", 0.3321, 0.4991, 0.0128], ["C", 0.4972, 0.8331, 0.0141], ["C", 0.5003, 0.3356, 0.013], ["C", 0.6682, 0.6677, 0.0123], ["C", 0.8313, 0.9993, 0.0128], ["C", 0.6668, 0.1676, 0.0137], ["C", 0.8351, 0.4991, 0.0132], ["C", 0.9996, 0.8333, 0.0128], ["C", 0.9993, 0.3283, 0.0127], ["Si", 0.1651, 0.6657, 0.0529], ["Si", 0.3323, 0.0, 0.0533], ["Si", 0.1666, 0.1663, 0.0526], ["Si", 0.3328, 0.4992, 0.0529], ["Si", 0.4993, 0.833, 0.0538], ["Si", 0.4997, 0.334, 0.053], ["Si", 0.6672, 0.6667, 0.0527], ["Si", 0.8335, 0.0001, 0.053], ["Si", 0.6672, 0.1672, 0.0537], ["Si", 0.8341, 0.5003, 0.0531], ["Si", 0.9999, 0.8333, 0.0527], ["Si", 1.0, 0.3322, 0.0528], ["C", 0.1667, 0.5, 0.0665], ["C", 0.3333, 0.8333, 0.0665], ["C", 0.1667, 1.0, 0.0665], ["C", 0.3333, 0.3333, 0.0665], ["C", 0.5, 0.6667, 0.0665], ["C", 0.5, 0.1667, 0.0665], ["C", 0.6667, 0.5, 0.0665], ["C", 0.8333, 0.8333, 0.0665], ["C", 0.6667, 1.0, 0.0665], ["C", 0.8333, 0.3333, 0.0665], ["C", 0.0, 0.6667, 0.0665], ["C", 0.0, 0.1667, 0.0665], ["Si", 0.1667, 0.5, 0.1065], ["Si", 0.3333, 0.8333, 0.1065], ["Si", 0.1667, 1.0, 0.1065], ["Si", 0.3333, 0.3333, 0.1065], ["Si", 0.5, 0.6667, 0.1065], ["Si", 0.5, 0.1667, 0.1065], ["Si", 0.6667, 0.5, 0.1065], ["Si", 0.8333, 0.8333, 0.1065], ["Si", 0.6667, 1.0, 0.1065], ["Si", 0.8333, 0.3333, 0.1065], ["Si", 0.0, 0.6667, 0.1065], ["Si", 0.0, 0.1667, 0.1065], ["C", 0.1667, 0.6667, 0.1198], ["C", 0.3333, 0.0, 0.1198], ["C", 0.1667, 0.1667, 0.1198], ["C", 0.3333, 0.5, 0.1198], ["C", 0.5, 0.8333, 0.1198], ["C", 0.5, 0.3333, 0.1198], ["C", 0.6667, 0.6667, 0.1198], ["C", 0.8333, 0.0, 0.1198], ["C", 0.6667, 0.1667, 0.1198], ["C", 0.8333, 0.5, 0.1198], ["C", 0.0, 0.8333, 0.1198], ["C", 0.0, 0.3333, 0.1198], ["Si", 0.1667, 0.6667, 0.1598], ["Si", 0.3333, 0.0, 0.1598], ["Si", 0.1667, 0.1667, 0.1598], ["Si", 0.3333, 0.5, 0.1598], ["Si", 0.5, 0.8333, 0.1598], ["Si", 0.5, 0.3333, 0.1598], ["Si", 0.6667, 0.6667, 0.1598], ["Si", 0.8333, 0.0, 0.1598], ["Si", 0.6667, 0.1667, 0.1598], ["Si", 0.8333, 0.5, 0.1598], ["Si", 0.0, 0.8333, 0.1598], ["Si", 0.0, 0.3333, 0.1598], ["C", 1.0, 0.5, 0.173], ["C", 0.1667, 0.8333, 0.173], ["C", 0.0, 0.0, 0.173], ["C", 0.1667, 0.3333, 0.173], ["C", 0.3333, 0.6667, 0.173], ["C", 0.3333, 0.1667, 0.173], ["C", 0.5, 0.5, 0.173], ["C", 0.6667, 0.8333, 0.173], ["C", 0.5, 1.0, 0.173], ["C", 0.6667, 0.3333, 0.173], ["C", 0.8333, 0.6667, 0.173], ["C", 0.8333, 0.1667, 0.173], ["Si", 1.0, 0.5, 0.213], ["Si", 0.1667, 0.8333, 0.213], ["Si", 0.0, 0.0, 0.213], ["Si", 0.1667, 0.3333, 0.213], ["Si", 0.3333, 0.6667, 0.213], ["Si", 0.3333, 0.1667, 0.213], ["Si", 0.5, 0.5, 0.213], ["Si", 0.6667, 0.8333, 0.213], ["Si", 0.5, 1.0, 0.213], ["Si", 0.6667, 0.3333, 0.213], ["Si", 0.8333, 0.6667, 0.213], ["Si", 0.8333, 0.1667, 0.213], ["C", 0.1667, 0.6667, 0.2264], ["C", 0.3333, 0.0, 0.2264], ["C", 0.1667, 0.1667, 0.2264], ["C", 0.3333, 0.5, 0.2264], ["C", 0.5, 0.8333, 0.2264], ["C", 0.5, 0.3333, 0.2264], ["C", 0.6667, 0.6667, 0.2264], ["C", 0.8333, 0.0, 0.2264], ["C", 0.6667, 0.1667, 0.2264], ["C", 0.8333, 0.5, 0.2264], ["C", 0.0, 0.8333, 0.2264], ["C", 0.0, 0.3333, 0.2264], ["H", 0.1667, 0.6667, 0.249], ["H", 0.3333, 0.0, 0.249], ["H", 0.1667, 0.1667, 0.249], ["H", 0.3333, 0.5, 0.249], ["H", 0.5, 0.8333, 0.249], ["H", 0.5, 0.3333, 0.249], ["H", 0.6667, 0.6667, 0.249], ["H", 0.8333, 0.0, 0.249], ["H", 0.6667, 0.1667, 0.249], ["H", 0.8333, 0.5, 0.249], ["H", 0.0, 0.8333, 0.249], ["H", 0.0, 0.3333, 0.249], ["O", 0.8433, 0.6712, 0.6153], ["O", 0.7455, 0.2034, 0.6644], ["O", 0.0008, 0.8034, 0.9069], ["O", 0.262, 0.9952, 0.7414], ["O", 0.4849, 0.1994, 0.6724], ["O", 0.5585, 0.23, 0.7737], ["O", 0.44, 0.8406, 0.9152], ["O", 0.8143, 0.1597, 0.9638], ["O", 0.4037, 0.4014, 0.9006], ["Ga", 0.9264, 0.117, 0.8613], ["Ca", 0.0016, 0.279, 0.9327], ["O", 0.0016, 0.013, 0.6154], ["Ga", 0.456, 0.9976, 0.898], ["O", 0.9178, 0.6678, 0.6946], ["O", 0.3555, 0.5533, 0.775], ["Ca", 0.3281, 0.513, 0.9364], ["O", 0.5057, 0.0065, 0.9669], ["Ca", 0.1869, 0.3645, 0.8021], ["Ga", 0.4898, 0.3338, 0.6381], ["O", 0.1701, 0.8377, 0.9649], ["O", 0.2791, 1.0, 0.8095], ["O", 0.0328, 0.5211, 0.7312], ["Ca", 0.3013, 0.1637, 0.7022], ["Ga", 0.3711, 0.7591, 0.6864], ["Ca", 0.7867, 0.3117, 0.7559], ["O", 0.6402, 0.8786, 0.7692], ["O", 0.9919, 0.491, 0.6138], ["O", 0.146, 0.0167, 0.6678], ["O", 0.2989, 0.0346, 0.8937], ["Ca", 0.0205, 0.6945, 0.6448], ["O", 0.6516, 0.1112, 0.7239], ["Ca", 0.6518, 0.2484, 0.8603], ["O", 0.6636, 0.5524, 0.861], ["Ga", 0.6588, 0.1708, 0.9501], ["Ca", 0.8345, 0.7827, 0.8711], ["O", 0.6685, 0.3295, 0.9662], ["O", 0.1712, 0.3326, 0.9638], ["O", 0.3575, 0.3813, 0.7202], ["Ca", 0.8274, 0.0211, 0.7972], ["O", 0.765, 0.9348, 0.847], ["O", 0.9346, 0.2829, 0.7923], ["O", 0.1672, 0.3165, 0.6133], ["Ca", 0.1552, 0.4542, 0.6459], ["O", 0.0072, 0.9722, 0.7853], ["O", 0.5314, 0.0025, 0.8625], ["Ga", 0.9313, 0.3801, 0.8252], ["O", 0.6608, 0.7256, 0.9033], ["O", 0.5176, 0.4982, 0.6159], ["O", 0.2231, 0.7546, 0.8687], ["Ca", 0.2517, 0.7796, 0.8225], ["O", 0.4774, 0.2932, 0.832], ["Ca", 0.2511, 0.5271, 0.7322], ["O", 0.8108, 0.885, 0.6823], ["O", 0.3353, 0.677, 0.9664], ["Ga", 0.7245, 0.5805, 0.7045], ["O", 0.6035, 0.179, 0.9132], ["Ga", 0.1083, 0.0025, 0.8185], ["Ga", 0.1413, 0.8595, 0.88], ["Ca", 0.7006, 0.702, 0.6431], ["O", 0.5983, 0.5199, 0.6736], ["O", 0.8603, 0.243, 0.8542], ["O", 0.13, 0.5097, 0.8342], ["O", 0.0621, 0.0795, 0.7248], ["Ga", 0.149, 0.1625, 0.6381], ["Ga", 0.4875, 0.8381, 0.9511], ["Ca", 0.4716, 0.9874, 0.7537], ["O", 0.646, 0.6398, 0.7307], ["O", 0.8372, 0.1922, 0.6131], ["O", 0.9958, 0.4717, 0.9646], ["O", 0.0877, 0.1563, 0.8349], ["Ca", 0.8062, 0.8094, 0.9398], ["O", 0.9881, 0.9962, 0.9644], ["Ca", 0.5125, 0.3474, 0.9378], ["Ga", 0.219, 0.5798, 0.8718], ["Ga", 0.4874, 0.8244, 0.6276], ["O", 0.2802, 0.2313, 0.7793], ["O", 0.962, 0.4686, 0.6641], ["O", 0.3811, 0.7824, 0.725], ["Ga", 0.5245, 0.7077, 0.7893], ["O", 0.4954, 0.9893, 0.614], ["Ca", 0.2516, 0.2129, 0.8742], ["O", 0.1761, 0.8389, 0.6138], ["Ca", 0.4988, 0.4445, 0.7583], ["O", 0.018, 0.1251, 0.8942], ["Ca", 0.1393, 0.786, 0.7175], ["O", 0.05, 0.8693, 0.8471], ["O", 0.6604, 0.8431, 0.6137], ["Ca", 0.1666, 0.0088, 0.9391], ["O", 0.3322, 0.6592, 0.6147], ["Ga", 0.5298, 0.5727, 0.8832], ["O", 0.6602, 0.3357, 0.6169], ["O", 0.8445, 0.6584, 0.9645], ["Ca", 0.3281, 0.9942, 0.6451], ["Ca", 0.0253, 0.6482, 0.9389], ["O", 0.6092, 0.5894, 0.7991], ["O", 0.3265, 0.318, 0.6587], ["Ca", 0.6663, 0.8598, 0.7212], ["Ga", 0.1482, 0.0634, 0.7573], ["O", 0.5366, 0.8477, 0.6649], ["Ga", 0.9979, 0.0263, 0.6878], ["O", 0.4725, 0.8036, 0.8163], ["O", 0.2295, 0.7915, 0.6743], ["O", 0.3126, 0.5633, 0.6833], ["Ga", 0.5566, 0.8499, 0.8519], ["O", 0.4988, 0.5062, 0.9644], ["O", 0.6477, 0.8383, 0.9657], ["O", 0.3366, 0.1738, 0.6152], ["O", 0.3453, 0.1721, 0.9645], ["O", 0.7869, 0.4284, 0.8245], ["Ga", 0.9249, 0.4922, 0.6998], ["Ga", 0.6381, 0.2092, 0.6928], ["Ga", 0.6409, 0.4812, 0.8252], ["Ga", 0.4123, 0.1874, 0.7986], ["O", 0.1459, 0.4825, 0.9041], ["O", 0.0271, 0.1852, 0.6652], ["Ga", 0.411, 0.4632, 0.6853], ["Ca", 0.7965, 0.0394, 0.6481], ["O", 0.7289, 0.3981, 0.7128], ["Ga", 0.8256, 0.3358, 0.635], ["O", 0.4253, 0.651, 0.8651]]}, "definitions": "The barrier for holes is the channel's valence edge less the insulator's, and that for electrons is the insulator's conduction edge less the channel's. By our own rule, the glass's valence edge passes over one filled level for every 20 anions, which in oxides usually puts it 0.2 to 0.7 eV under the highest, and with nitrogen can put it further. Its conduction edge passes over up to as many empty levels that are spread over fewer than ten atoms.", "run_times": ["r²SCAN and HSE06 on the channel's crystal (8 atoms): 8 s on 16 vCPUs (Intel Xeon).", "melt, quench and vibrations of the glass with PET-MAD, 6 runs (117 atoms): 2,626 to 3,286 s each on 4 vCPUs (AMD EPYC).", "r²SCAN relaxation of the glass in the DFT code, 6 runs (117 atoms): 103 to 549 s each on 16 vCPUs (AMD EPYC, Intel Xeon).", "levels of the glass in the DFT code, once with HSE06 and twice with dielectric-dependent PBE0, 6 runs (117 atoms): 407 to 944 s each on 16 vCPUs (AMD EPYC, Intel Xeon).", "melt and quench of the insulator on the channel with PET-MAD, 10 runs (288 atoms): 777 to 1,536 s each on 16 vCPUs (AMD EPYC, Intel Xeon).", "r²SCAN relaxation of the stack in the DFT code, 10 runs (384 atoms): 217 to 738 s each on 16 vCPUs (AMD EPYC, Intel Xeon)."]}